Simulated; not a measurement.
{"formula": "Ba2PtSnO6", "space_group": "R-3m", "property": "electric field gradients and quadrupole couplings", "method": {"name": "r²SCAN", "program": "dft", "known_error": "In our tests on 74 crystals, 83 quadrupole couplings of various elements lay typically 10% from the measured ones, and within 25% four times in five, though small ones can be far off."}, "notes": ["The gradients are for atoms at rest. Vzz is the tensor's principal value of largest size. A coupling is the size of eQVzz/h, for the isotope's tabulated quadrupole moment Q (Stone, IAEA, INDC(NDS)-0833, 2021). A site's number counts its element's sites in the structure's order.", "Spin–orbit coupling is left out, which can move the gradients at and beside Pt and Sn. In our tests it moved some heavy elements' by next to nothing, and Bi's in Bi₂Se₃ by over half.", "The remaining notes are on the crystal's structure and ground state.", "In our tests on compounds of Rh, Ir, Pd, Pt or Au with oxygen or a halogen, the gap in r²SCAN was typically 30 to 50% narrower than HSE06's, which may itself be too wide."], "caution": "Some of these results are doubtful; see the notes after them.", "values": {"sites": {"Ba1": {"Vzz_1e21_V_per_m2": 5.76, "asymmetry": 0.0, "isotope": "137Ba", "quadrupole_coupling_size_MHz": 32.9, "highest_NQR_line_MHz": 16.4}, "Ba2": {"Vzz_1e21_V_per_m2": 5.39, "asymmetry": 0.0, "isotope": "137Ba", "quadrupole_coupling_size_MHz": 30.8, "highest_NQR_line_MHz": 15.4}, "Pt1": {"Vzz_1e21_V_per_m2": null}, "Pt2": {"Vzz_1e21_V_per_m2": null}, "Sn": {"Vzz_1e21_V_per_m2": -0.24, "asymmetry": 0.0}, "O1": {"Vzz_1e21_V_per_m2": -9.89, "asymmetry": 1.0, "isotope": "17O", "quadrupole_coupling_size_MHz": 6.12, "highest_NQR_line_MHz": 1.62}, "O2": {"Vzz_1e21_V_per_m2": 15.1, "asymmetry": 0.03, "Vzz_axis": "along its bonds to Pt and Sn", "isotope": "17O", "quadrupole_coupling_size_MHz": 9.33, "highest_NQR_line_MHz": 2.8}}}, "structure": {"cell": {"a": 5.838, "c": 29.654}, "sites": [["Ba", "6c", 0, 0, 0.1282], ["Ba", "6c", 0, 0, 0.2862], ["Pt", "3a", 0, 0, 0], ["Pt", "3b", 0, 0, 0.5], ["Sn", "6c", 0, 0, 0.4071], ["O", "18h", 0.1526, 0.8474, 0.4555], ["O", "18h", 0.1606, 0.8394, 0.0402]], "relaxed_in": "r²SCAN", "starting_structure": "a calculated one from the Alexandria database"}, "ground_state": {"method": "r²SCAN", "program": "dft", "energy_above_hull_meV_per_atom": 64, "magnetic_order": "none"}, "notes_on_the_results": {"notes": ["In 10²¹ V/m², Vzz comes out as −1.5 (asymmetry 0.00) at Pt1 and +6.14 (asymmetry 0.00) at Pt2. That isn't given as a value, since it's what is left of large parts that cancel, on which our codes have disagreed.", "By Löwdin's projections, O1's p orbital along the axis of Vzz holds 1.81 electrons, and the two across it 1.58 each on average; O2's p orbital along the axis of Vzz holds 1.44 electrons, and the two across it 1.80 each on average. These counts move charge from anions to cations, so they compare only between sites with like neighbours, and to about 0.03 electron. In our tests such counts followed large changes of a gradient, but not always those of about 10%.", "Where the asymmetry is near 1, Vzz's sign and axis say little."]}, "run_times": {"this_property": ["r²SCAN single point with electric field gradients (20 atoms, 196 k-points): 21 s on 4 vCPUs (AMD EPYC).", "r²SCAN single point (20 atoms, 196 k-points): 31 s on 4 vCPUs (AMD EPYC).", "Together these used 3.5 vCPU-minutes."]}}